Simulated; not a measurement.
{"series": "Ta on Al's site in AlAs, at each charge, as a scatterer of heat", "what_changes": "the charge", "about": "These values are gathered from the members' own records, and the series may have further members that aren't given here. A pair of members is compared in the methods that have both. The methods disagree on it if two put it in opposite orders, each by more than any stated margin, and it's otherwise too close to tell if one is within that margin. Signs are counted likewise. A percentage is null where the mean size is within the margin. Agreement between methods doesn't show that they're right.", "quantities": [{"quantity": "the thermal resistivity that 1e20 defects per cm³ add at 300 K, in m K/kW", "methods_and_checks": ["Each value is from VASP's force constants in that method, our T-matrix for one defect, and phono3py's Boltzmann equation, with our own sum over the three lowest branches. HSE06 and PBEsol take part of their force constants from r²SCAN, so the three aren't independent. Scattering by free carriers is left out, and for dopants that give them the measured added resistivity is typically four times r²SCAN's. For other impurities r²SCAN's is typically off by a factor of 1.6, either way. Both missed our pass mark of 1.5. Defects nearly always lower the conductivity, so the tally of signs says little here."], "members": [{"member": "a charge of +2", "r²SCAN": 29.1, "HSE06": 30.4, "PBEsol": 33.3}, {"member": "a charge of 0", "r²SCAN": 22.8, "HSE06": 23.1, "PBEsol": 26.0}], "agreement": {"all methods": {"on_each_member's_sign": {"agree": 2, "disagree": 0}, "on_each_pair's_order": {"agree": 1, "disagree": 0}}, "HSE06 against r²SCAN": {"on_each_member's_sign": {"agree": 2, "disagree": 0}, "on_each_pair's_order": {"agree": 1, "disagree": 0}, "mean_difference": 0.8, "mean_absolute_difference_as_percent_of_the_mean_size": 3.1, "mean_absolute_difference_in_changes_between_members_as_percent_of_their_mean_size": 15.9}, "PBEsol against r²SCAN": {"on_each_member's_sign": {"agree": 2, "disagree": 0}, "on_each_pair's_order": {"agree": 1, "disagree": 0}, "mean_difference": 3.7, "mean_absolute_difference_as_percent_of_the_mean_size": 14.3, "mean_absolute_difference_in_changes_between_members_as_percent_of_their_mean_size": 15.9}}}, {"quantity": "the fall in the conductivity, as a mean over directions, at 300 K with 1e20 defects per cm³, in per cent", "methods_and_checks": ["Each value is from VASP's force constants in that method, our T-matrix for one defect, and phono3py's Boltzmann equation, with our own sum over the three lowest branches. HSE06 and PBEsol take part of their force constants from r²SCAN, so the three aren't independent. Scattering by free carriers is left out, and for dopants that give them the measured added resistivity is typically four times r²SCAN's. For other impurities r²SCAN's is typically off by a factor of 1.6, either way. Both missed our pass mark of 1.5. Defects nearly always lower the conductivity, so the tally of signs says little here."], "members": [{"member": "a charge of +2", "r²SCAN": 74.4, "HSE06": 75.2, "PBEsol": 70.2}, {"member": "a charge of 0", "r²SCAN": 69.5, "HSE06": 69.7, "PBEsol": 64.8}], "agreement": {"margin": 1.0, "all methods": {"on_each_member's_sign": {"agree": 2, "disagree": 0}, "on_each_pair's_order": {"agree": 1, "disagree": 0}}, "HSE06 against r²SCAN": {"on_each_member's_sign": {"agree": 2, "disagree": 0}, "on_each_pair's_order": {"agree": 1, "disagree": 0}, "mean_difference": 0.5, "mean_absolute_difference_as_percent_of_the_mean_size": 0.7, "mean_absolute_difference_in_changes_between_members_as_percent_of_their_mean_size": 12.2}, "PBEsol against r²SCAN": {"on_each_member's_sign": {"agree": 2, "disagree": 0}, "on_each_pair's_order": {"agree": 1, "disagree": 0}, "mean_difference": -4.45, "mean_absolute_difference_as_percent_of_the_mean_size": 6.2, "mean_absolute_difference_in_changes_between_members_as_percent_of_their_mean_size": 10.2}}}, {"quantity": "the guest's mean stiffness against being moved alone, as a change in per cent from that of the atom that it replaces", "methods_and_checks": ["Each value is from VASP's force constants in that method, our T-matrix for one defect, and phono3py's Boltzmann equation, with our own sum over the three lowest branches. HSE06 and PBEsol take part of their force constants from r²SCAN, so the three aren't independent. Scattering by free carriers is left out, and for dopants that give them the measured added resistivity is typically four times r²SCAN's. For other impurities r²SCAN's is typically off by a factor of 1.6, either way. Both missed our pass mark of 1.5."], "members": [{"member": "a charge of +2", "r²SCAN": 75.0, "HSE06": 74.0, "PBEsol": 78.0}, {"member": "a charge of 0", "r²SCAN": 46.0, "HSE06": 44.0, "PBEsol": 53.0}], "agreement": {"margin": 2.0, "all methods": {"on_each_member's_sign": {"agree": 2, "disagree": 0}, "on_each_pair's_order": {"agree": 1, "disagree": 0}}, "HSE06 against r²SCAN": {"on_each_member's_sign": {"agree": 2, "disagree": 0}, "on_each_pair's_order": {"agree": 1, "disagree": 0}, "mean_difference": -1.5, "mean_absolute_difference_as_percent_of_the_mean_size": 2.5, "mean_absolute_difference_in_changes_between_members_as_percent_of_their_mean_size": 3.4}, "PBEsol against r²SCAN": {"on_each_member's_sign": {"agree": 2, "disagree": 0}, "on_each_pair's_order": {"agree": 1, "disagree": 0}, "mean_difference": 5.0, "mean_absolute_difference_as_percent_of_the_mean_size": 8.3, "mean_absolute_difference_in_changes_between_members_as_percent_of_their_mean_size": 13.8}}}]}